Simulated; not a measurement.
{"formula": "Zr4NiCu", "space_group": "I422", "property": "orbital make-up of the electronic states", "method": {"name": "r²SCAN, with Löwdin's projections of the states", "program": "our DFT code", "known_error": "In our tests on 61 crystals, our DFT code and VASP agreed within 0.05 eV on a centre and 1 point on a share nine times in ten, but another choice of orbitals often changes a share by 10 to 60% of itself, and typically moves a centre by 0.1 eV, or by 0.3 for an early metal's d and 0.7 for a metal's p."}, "notes": ["Our DFT code projects the states on free atoms' orbitals, made orthogonal by Löwdin's method, and our own script averages over energy, so counts and shares are approximate.", "A shell's centre is the mean energy of the middle 80% of its filled states, over all its element's atoms, and its marks are the means around their 10% and 90% points. Its count includes its share of the bonds, so a formally empty shell has one too.", "Energies are from the Fermi level, and states are counted down to −12 eV, or −17 for Zr 4d. A shell may have gaps between its marks, so its centre is a mean and needn't be a level. Weight in a distant band can pull a mark far out, and the centre too.", "Densities of states are of both spins, and are converged to about 5%, except beside narrow peaks and in dips. Those at the Fermi level are averaged over about 0.1 eV, so beside a steep edge they take in its tail.", "The rest of the states lies in shells that aren't named, such as most elements' outer s, or in no orbital, as between the atoms. Most metals' empty p shells aren't projected on, so their neighbours' counts and shares take in part of that weight."], "caution": "The crystal's structure or ground state is in some doubt; see the notes after the results.", "values": {"filled_shells": {"Zr 4d": {"electrons_per_atom": 3.2, "centre_eV": -1.5, "lower_mark_eV": -3.8, "upper_mark_eV": -0.3}, "Ni 3d": {"electrons_per_atom": 8.8, "centre_eV": -2.27, "lower_mark_eV": -3.2, "upper_mark_eV": -1.2}, "Cu 3d": {"electrons_per_atom": 9.6, "centre_eV": -3.86, "lower_mark_eV": -4.2, "upper_mark_eV": -2.8}}, "states_at_the_fermi_level_per_eV_per_atom": 0.93, "mean_states_per_eV_per_atom_in_ranges_from_the_fermi_level": {"−1.5 to 0 eV": 1.1, "−0.3 to 0 eV": 0.97, "0 to 0.3 eV": 1.11, "0 to 1.5 eV": 0.98}, "shares_at_the_fermi_level_percent": {"Zr 4d": 75, "Ni 3d": 6, "Cu 3d": 2, "the rest": 16}, "states_at_the_fermi_level_per_eV_per_atom_of_its_element": {"Zr 4d": 1.04, "Ni 3d": 0.36, "Cu 3d": 0.11}}, "structure": {"cell": {"a": 6.568, "c": 5.185}, "sites": [["Zr", "8j", 0.3388, 0.8388, 0.25], ["Ni", "2a", 0, 0, 0], ["Cu", "2b", 0, 0, 0.5]], "relaxed_in": "r²SCAN", "starting_structure": "a calculated one from the Materials Project"}, "ground_state": {"method": "r²SCAN", "program": "our DFT code", "energy_above_hull_meV_per_atom": 15, "magnetic_order": "none"}, "notes_on_the_results": {"notes": ["Within 1.5 eV of the Fermi level the density of states, per eV and atom and averaged over about 0.1 eV, is highest (1.73) at −0.70 eV. It stays above half of that from −1.08 to +1.13 eV. Within 1.5 eV of the Fermi level it is lowest (0.52) at −1.25 eV.", "The remaining notes are on the crystal's structure and ground state.", "Another structure of this formula, one from Alexandria in space group P4/mcc, lies 8 meV per atom below the crystal."]}, "run_times": {"this_property": ["Our DFT code, r²SCAN single point with density of states (6 atoms, 9×9×9 k-mesh, 16×16×16 k-mesh for the density of states): 22 s on 16 vCPUs (AMD EPYC)."]}}